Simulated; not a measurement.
{"formula": "Ag3AlS3", "space_group": "P2_1/c", "property": "effective masses", "method": {"name": "r²SCAN without spin–orbit coupling or phonons, as the bare bands' conductivity masses, averaged over each edge's carriers at 300 K", "program": "The DFT code and BoltzTraP2 26.3.1"}, "notes": ["A carrier's mass is the harmonic mean over directions.", "The distance to the next band is the least at one k-point, among the states within 0.1 eV of the edge.", "Coordinates of k are in the reciprocal axes of the conventional cell.", "The remaining notes are on the crystal's structure and ground state.", "r²SCAN puts Cu's and Ag's filled d levels too high, so such a compound's gap is typically 0.6 to 1.1 eV too narrow, and can close."], "caution": "Some of these results are doubtful; see the notes after them.", "structure": {"cell": {"a": 6.446, "b": 6.67, "c": 13.316, "beta": 92.47}, "sites": [["Ag", "4e", 0.0394, 0.1137, 0.1925], ["Ag", "4e", 0.3172, 0.0553, 0.917], ["Ag", "4e", 0.3456, 0.678, 0.7972], ["Al", "4e", 0.145, 0.5952, 0.0791], ["S", "4e", 0.2104, 0.0606, 0.4316], ["S", "4e", 0.2642, 0.068, 0.7191], ["S", "4e", 0.2673, 0.5948, 0.5863]], "relaxed_in": "r²SCAN", "starting_structure": "a calculated one from the Alexandria database"}, "values": {"electron_mass_mₑ": 0.25, "electron_masses_by_direction_mₑ": {"at 9° from c": 0.21, "along b": 0.25, "at 9° from the normal to the bc plane": 0.32}, "electron_density_of_states_mass_mₑ": 0.25, "effective_density_of_conduction_states_at_300_K_per_cm3": 3.1e+18, "conduction_bottom_at": "Γ", "distance_to_the_next_conduction_band_eV": 1.11, "hole_mass_mₑ": 0.76, "hole_masses_by_direction_mₑ": {"at 20° from a": 0.41, "along b": 1.1, "at 20° from the normal to the ab plane": 1.7}, "hole_density_of_states_mass_mₑ": 0.88, "effective_density_of_valence_states_at_300_K_per_cm3": 2.1e+19, "valence_top_at": "zone-boundary point k = (0.5, 0, 0)", "distance_to_the_next_valence_band_eV": 0.2}, "ground_state": {"method": "r²SCAN", "program": "dft", "energy_above_hull_meV_per_atom": 41, "magnetic_order": "none"}, "notes_on_the_results": {"notes": ["The gap of these bands, 0.87 eV, is well under HSE06's with spin–orbit coupling, 1.45, so a light band's mass is probably too light."], "on_the_method": {"known_error": "These bands' gap is far from HSE06's, which our tests don't cover, and a light band's mass can then be off by a factor of two or more."}}, "run_times": {"this_property": ["r²SCAN single point with band energies, 6 runs (28 atoms, 40 k-points): from 19 s (bands at 33 k-points) to 55 s (bands at 320 k-points) on 16 vCPUs (AMD EPYC), summing to 4.4 min.", "BoltzTraP2, band interpolation and Boltzmann transport (28 atoms, 5 bands, 716 irreducible k-points): 23 s on 4 vCPUs (AMD EPYC).", "Together these used 71 vCPU-minutes."]}}